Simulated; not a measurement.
{"formula": "Sr2VMoO6", "space_group": "Pmmm", "property": "orbital make-up of the electronic states", "method": {"name": "r²SCAN+U (U = 1 eV on V and 2.7 eV on Mo), with Löwdin's projections of the states", "program": "our DFT code", "known_error": "In our tests on eleven compounds of Cr to Ni, VASP's U, which acts on other orbitals than our DFT code's, gave the d states 1 to 9 points more of the valence edge, in one made the lowest empty state another band's, and moved the d states' centre up by up to 0.4 eV and the anion's p down by up to 0.6 in the five where those were compared, while another choice of orbitals often changes a share by 10 to 60% of itself."}, "notes": ["Our DFT code projects the states on free atoms' orbitals, made orthogonal by Löwdin's method, and our own script averages over energy, so counts and shares are approximate.", "A shell's centre is the mean energy of the middle 80% of its filled states, over all its element's atoms, and its marks are the means around their 10% and 90% points. Its count includes its share of the bonds, so a formally empty shell has one too.", "What a shell has below the lowest energy that is counted, as in the 2s bands of N, O and F, is left out, so its count can be short.", "Energies are from the valence-band top, and states are counted down to −12 eV. A shell may have gaps between its marks, so its centre is a mean and needn't be a level. Weight in a distant band can pull a mark far out, and the centre too.", "The U lowers the filled states of the shell that it acts on and raises the empty ones, so these figures depend on its size.", "The shares of the highest filled and the lowest empty state are means over any states that are degenerate with them. Those within 0.3 eV can differ, since a flatter band nearby can outweigh that state.", "The rest of the states lies in shells that aren't named, such as most elements' outer s, or in no orbital, as between the atoms. Most metals' empty p shells aren't projected on, so their neighbours' counts and shares take in part of that weight.", "The empty d shell of Sr is projected on for the shares, and not for the counts.", "The d shell of Sr is wide enough to take in part of the neighbours' states, so its weight in the filled states can be too high.", "The remaining notes are on the crystal's structure and ground state.", "In r²SCAN+U, our DFT code puts Mo₂O₃, of which our lists have no measured sample, 0.2 eV per Mo below a mixture of Mo and MoO₂, with the metal at its fitted energy. VASP, whose U acts on other orbitals, puts it 0.1 eV above. So the energy of a reaction in which trivalent Mo changes its valence is unsure by a few tenths of an eV per Mo, which can bear on the energy above the hull.", "The gap in r²SCAN+U may be too narrow, but a U on Mo or W can also open a gap in a crystal that is really a metal.", "r²SCAN+U can choose the wrong magnetic order, or give one to a crystal that really has none."], "caution": "The crystal's structure or ground state is in some doubt; see the notes after the results.", "values": {"filled_shells": {"V 3d": {"electrons_per_atom": 3.0, "centre_eV": -3.4, "lower_mark_eV": -6.2, "upper_mark_eV": -0.3}, "Mo 4d": {"electrons_per_atom": 3.7, "centre_eV": -5.09, "lower_mark_eV": -7.1, "upper_mark_eV": -0.7}, "O 2p": {"electrons_per_atom": 5.1, "centre_eV": -4.33, "lower_mark_eV": -6.6, "upper_mark_eV": -2.4}}, "shares_within_0.3_eV_of_the_valence_band_top_percent": {"V 3d": 54, "O 2p": 31, "Mo 4d": 12, "Sr 4d": 2, "the rest": 2}, "shares_within_0.3_eV_of_the_conduction_band_bottom_percent": {"Mo 4d": 51, "V 3d": 37, "O 2p": 9, "Sr 4d": 2, "the rest": 1}, "shares_of_the_highest_filled_state_percent": {"O 2p": 42, "V 3d": 35, "Mo 4d": 20, "Sr 4d": 2, "the rest": 1}, "shares_of_the_lowest_empty_state_percent": {"Mo 4d": 52, "V 3d": 40, "O 2p": 5, "Sr 4d": 2, "the rest": 1}}, "structure": {"cell": {"a": 3.966, "b": 7.803, "c": 7.911}, "sites": [["Sr", "4u", 0, 0.2441, 0.2472], ["V", "1b", 0.5, 0, 0], ["V", "1h", 0.5, 0.5, 0.5], ["Mo", "1d", 0.5, 0, 0.5], ["Mo", "1f", 0.5, 0.5, 0], ["O", "1a", 0, 0, 0], ["O", "1c", 0, 0, 0.5], ["O", "1e", 0, 0.5, 0], ["O", "1g", 0, 0.5, 0.5], ["O", "2o", 0.5, 0.2376, 0], ["O", "2p", 0.5, 0.2423, 0.5], ["O", "2s", 0.5, 0, 0.2485], ["O", "2t", 0.5, 0.5, 0.2495]], "relaxed_in": "r²SCAN+U (U = 1 eV on V and 2.7 eV on Mo)", "starting_structure": "a calculated one from the Materials Project"}, "ground_state": {"method": "r²SCAN+U", "program": "our DFT code", "energy_above_hull_meV_per_atom": 25, "magnetic_order": "antiferromagnetic"}, "notes_on_the_results": {"notes": ["The remaining notes are on the crystal's structure and ground state.", "Another structure of this formula, one built by analogy with a form of Sr₂MnMoO₆, in space group I4/m, lies 17 meV per atom below the crystal.", "The lowest calculated mixture of competing phases rests on the fitted energy of Mo, with which that metal's compounds are usually off by 0.1 eV for each of its atoms, and seldom by over 0.3. Alloys and other metal-rich compounds of Mo are left out in r²SCAN+U, and one of them might lower the mixture.", "The electrons with a U may settle in several states, and this is the lowest that a search found in this cell."]}, "run_times": {"this_property": ["Our DFT code, r²SCAN+U single point with density of states, 2 runs (40 atoms, 5×5×5 k-mesh, 7×7×7 k-mesh for the density of states, spin-polarised): 3.9 to 5.3 min each on 16 vCPUs (AMD EPYC).", "Of these, the runs added for the analysis of the shells (methods run: r²SCAN+U) used 86 vCPU-minutes.", "Of these, the runs added for the analysis of the band edges (methods run: r²SCAN+U) used 62 vCPU-minutes.", "A calculation may also rest on runs that weren't added for it."]}}